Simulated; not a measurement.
{"formula": "K4U3Si4O17", "space_group": "C2/m", "property": "effective masses", "method": {"name": "r²SCAN+U without spin–orbit coupling or phonons, as the bare bands' conductivity masses, averaged over each edge's carriers at 300 K", "program": "The DFT code and BoltzTraP2 26.3.1"}, "notes": ["A carrier's mass is the harmonic mean over directions.", "The distance to the next band is the least at one k-point, among the states within 0.1 eV of the edge.", "The moments are held in their order, which a real crystal may have lost at 300 K. Another order, even of nearly the same energy, can halve or double a heavy mass.", "Values are capped at 50 mₑ. A heavier mass is only rough, and the interpolation's noise can make it far too light.", "These masses can depend strongly on the U, and with the same U two codes differed by a quarter in one of our tests. Real carriers in such a crystal may hop as small polarons, which are left out.", "In reality an actinide's 5f bands are much changed by spin–orbit coupling and by correlation, which are left out, so the figures for any edge that is made of them are only a rough guide.", "The remaining notes are on the crystal's structure and ground state.", "The ground state's moments on uranium are the spins alone, without the orbital moments that spin–orbit coupling brings. The real moments on uranium, and their order, may be quite different, or they may vanish.", "In our tests on UO₂, CeO₂ and CeF₃, the gap in r²SCAN+U was about 1 to 3 eV too narrow (against the measured gaps in Chen and Kaltsoyannis, J. Phys. Chem. C 126, 11426, 2022; Lukens et al., Chemical Science, 2023; and Itoh et al., Journal of Luminescence, 2009).", "With spin–orbit coupling a gap in r²SCAN+U is usually too narrow, so it needn't be nearer the real one than the gap without.", "r²SCAN+U can choose the wrong magnetic order, or give one to a crystal that really has none."], "caution": "Some of these results are doubtful; see the notes after them.", "values": {"electron_mass_mₑ": "over 50", "electron_masses_by_direction_mₑ": {"along a": "over 50", "along b": "over 50", "normal to the ab plane": "over 50"}, "electron_density_of_states_mass_mₑ": 18, "effective_density_of_conduction_states_at_300_K_per_cm3": 2e+21, "distance_to_the_next_conduction_band_of_its_spin_eV": 0.0, "hole_mass_mₑ": "over 50", "hole_masses_by_direction_mₑ": {"along b": "over 50", "at 15° from [10−1]": "over 50", "at 16° from [101]": "over 50"}, "hole_density_of_states_mass_mₑ": 17, "effective_density_of_valence_states_at_300_K_per_cm3": 1.8e+21, "distance_to_the_next_valence_band_of_its_spin_eV": 0.31}, "structure": {"cell": {"a": 11.471, "b": 7.547, "c": 11.619, "beta": 107.92}, "sites": [["K", "4i", 0.2856, 0, 0.4742], ["K", "4i", 0.3385, 0, 0.0539], ["U", "2a", 0, 0, 0], ["U", "4i", 0.0604, 0, 0.6877], ["Si", "8j", 0.154, 0.2962, 0.2359], ["O", "2c", 0, 0, 0.5], ["O", "4i", 0.1136, 0, 0.8697], ["O", "4i", 0.3996, 0, 0.7895], ["O", "8j", 0.0818, 0.1996, 0.3187], ["O", "8j", 0.1302, 0.2062, 0.1042], ["O", "8j", 0.202, 0.1997, 0.6849]], "relaxed_in": "r²SCAN+U (U = 1 eV on uranium)", "starting_structure": "a guess, made by putting other elements into another crystal's structure, and relaxing or resizing it with learned potentials"}, "ground_state": {"method": "r²SCAN+U", "program": "dft", "energy_above_hull_meV_per_atom": 11, "magnetic_order": "antiferromagnetic"}, "notes_on_the_results": {"notes": ["Electrons: 50 mₑ along a, 130 along b and 2300 normal to the ab plane, with a harmonic mean of 110. Their density-of-states mass, with all bands and valleys, is 18.3 mₑ. At the edge's own wavevector, the next band of its spin lies 0.01 eV higher. Among the states within 0.1 eV of the edge, that vertical distance falls to zero.", "Holes: 630 mₑ along b, 22000 at 15° from [10−1] and over 100000 at 16° from [101], with a harmonic mean of 1800. Their density-of-states mass, with all bands and valleys, is 17.2 mₑ. At the edge's own wavevector, the next band of its spin lies 0.32 eV lower. Among the states within 0.1 eV of the edge, that vertical distance falls to about 0.31 eV.", "The gap of these bands, 1.51 eV, is well under HSE06's, 2.60, so their edges may be other states than the real ones, or have other shapes.", "The magnetic cell is twice as large as the crystal's primitive cell. That folds the bands, so the next band can be the same one, brought from another wavevector.", "The remaining notes are on the crystal's structure and ground state.", "The ground state's band edges weren't searched for again with spin–orbit coupling, so its gap with that may be too wide."], "on_the_method": {"known_error": "We have no test on magnets or on bands as narrow as its electrons' and holes', whose masses depend strongly on the functional and the U, and whose real carriers often hop as small polarons."}}, "run_times": {"this_property": ["r²SCAN+U single point with band energies, 6 runs (56 atoms, 49 k-points, spin-polarised): from 5.7 min (bands at 23 k-points) to 21 min (bands at 160 k-points) on 16 vCPUs (Intel Xeon), summing to 75 min.", "BoltzTraP2, band interpolation and Boltzmann transport (56 atoms, 40 bands, 23 irreducible k-points): 7 s on 4 vCPUs (AMD EPYC).", "Together these used 20 vCPU-hours."]}}